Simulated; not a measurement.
{"series": "Al(CH3)2ClI*, on the clean faces of conductors", "what_changes": "the face", "about": "These values are gathered from the members' own records, and the series may have further members that aren't given here. A pair of members is compared in the methods that have both. The methods disagree on it if two put it in opposite orders, each by more than any stated margin, and it's otherwise too close to tell if one is within that margin. Signs are counted likewise. A percentage is null where the mean size is within the margin. Agreement between methods doesn't show that they're right.", "quantities": [{"quantity": "the energy of Al(solid) + 2 CH4(g) + HCl(g) + HI(g) → Al(CH3)2ClI* + 2 H2(g), in eV", "methods_and_checks": ["Plane-wave PAW DFT. rev-vdW-DF2 made the structures and vibrations, from starts that learned potentials proposed, and r²SCAN+rVV10, optB88-vdW and RPBE are single points on those structures. optB88-vdW is close kin to rev-vdW-DF2, so their agreement shows little, and RPBE has no dispersion, so it binds large fragments too weakly. A star marks what is adsorbed. Each fragment is alone in its cell on a clean face, where a film that grows is crowded and rough. Energies are electronic, with no zero-point energy unless they say so. Against 9 binding energies of H, O and small molecules on Ru, Rh and Ir, derived from measurements, the mean absolute error was 0.33 eV (29% of the mean size) in rev-vdW-DF2, 0.49 (43%) in r²SCAN+rVV10, 0.33 (29%) in optB88-vdW and 0.29 (25%) in RPBE. In rev-vdW-DF2, all of them were too strong. RPBE's error is mostly that of NH₃ and two alkanes, which it binds too weakly or not at all. In rev-vdW-DF2, 7 differences between them of over 0.2 eV (0.61 on average) were 25% off, and 100% had the right sign. So rev-vdW-DF2 missed our pass mark (0.2 eV and 25%, with differences under 50% off and 85% right in sign). Trends between faces are barely tested. No measured case had a halogen, a precursor or a large ligand, or was on Mo or a compound. In all 26 whole reactions that were checked against tabulated enthalpies (of metal halides, carbonyls and RuO₄), all four methods put the way from the gaseous precursor to the film too far uphill, by a mean 1.6 to 1.9 eV a molecule (47% to 57% of the mean size). Their spread doesn't show this error, and how it's shared among the steps is unknown."], "members": [{"member": "Al₃Sc(111)", "note": "In DFT 2 of its 5 starts didn't stay whole, and the lowest of those became Al(CH3)2Cl* + I*, so this minimum may be a high and short-lived one, whose energy is no guide to how strongly the face binds it.", "rev-vdW-DF2": -2.81, "r²SCAN+rVV10": -2.84, "optB88-vdW": -3.18, "RPBE": -1.51}, {"member": "Al₃Ti(110)", "rev-vdW-DF2": -2.46, "r²SCAN+rVV10": -2.47, "optB88-vdW": -2.84, "RPBE": -1.37}, {"member": "D0₂₃-ZrAl₃(110)", "rev-vdW-DF2": -2.71, "r²SCAN+rVV10": -2.79, "optB88-vdW": -3.08, "RPBE": -1.65}, {"member": "γ-TiAl(110)", "rev-vdW-DF2": -2.43, "r²SCAN+rVV10": -2.47, "optB88-vdW": -2.82, "RPBE": -1.42}, {"member": "η₂-CuAl(001)", "rev-vdW-DF2": -3.01, "r²SCAN+rVV10": -3.12, "optB88-vdW": -3.43, "RPBE": -1.82}, {"member": "θ-CuAl₂(001)", "rev-vdW-DF2": -2.77, "r²SCAN+rVV10": -2.82, "optB88-vdW": -3.16, "RPBE": -1.65}, {"member": "θ-CuAl₂(101)", "rev-vdW-DF2": -2.35, "r²SCAN+rVV10": -2.55, "optB88-vdW": -2.7, "RPBE": -1.19}], "agreement": {"margin": 0.05, "all methods but RPBE": {"on_each_member's_sign": {"agree": 7, "disagree": 0}, "on_each_pair's_order": {"agree": 15, "disagree": 2, "too_close_to_tell": 4}}, "all methods": {"on_each_member's_sign": {"agree": 7, "disagree": 0}, "on_each_pair's_order": {"agree": 15, "disagree": 3, "too_close_to_tell": 3}}, "r²SCAN+rVV10 against rev-vdW-DF2": {"on_each_member's_sign": {"agree": 7, "disagree": 0}, "on_each_pair's_order": {"agree": 15, "disagree": 2, "too_close_to_tell": 4}, "mean_difference": -0.0743, "mean_absolute_difference_as_percent_of_the_mean_size": 2.8, "mean_absolute_difference_in_changes_between_members_as_percent_of_their_mean_size": 25.2}, "optB88-vdW against rev-vdW-DF2": {"on_each_member's_sign": {"agree": 7, "disagree": 0}, "on_each_pair's_order": {"agree": 19, "disagree": 0, "too_close_to_tell": 2}, "mean_difference": -0.381, "mean_absolute_difference_as_percent_of_the_mean_size": 14.4, "mean_absolute_difference_in_changes_between_members_as_percent_of_their_mean_size": 8.9}, "RPBE against rev-vdW-DF2": {"on_each_member's_sign": {"agree": 7, "disagree": 0}, "on_each_pair's_order": {"agree": 17, "disagree": 1, "too_close_to_tell": 3}, "mean_difference": 1.13, "mean_absolute_difference_as_percent_of_the_mean_size": 42.8, "mean_absolute_difference_in_changes_between_members_as_percent_of_their_mean_size": 39.3}}}]}